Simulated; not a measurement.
{"series": "The ions of Hf(OMe)4L (L neutral), in the gas", "what_changes": "the ligand L", "about": "These values are gathered from the members' own records, and the series may have further members that aren't given here. A pair of members is compared in the methods that have both. The methods disagree on it if two put it in opposite orders, each by more than any stated margin, and it's otherwise too close to tell if one is within that margin. Signs are counted likewise. A percentage is null where the mean size is within the margin. Agreement between methods doesn't show that they're right.", "quantities": [{"quantity": "the vertical ionisation energy, in eV", "methods_and_checks": ["Single points in PySCF, in a triple-zeta basis with diffuse functions (quadruple zeta for CCSD(T)), on ωB97X-D3(BJ) structures, with a shared spin–orbit shift and, unless the value is vertical, zero-point energy. A member may never have been made. The check that follows covers only the members that are marked as within it. On 24 measured vertical ionisation energies of transition metals' compounds (d⁰ and d¹⁰ halides and oxides, metallocenes and two carbonyls), ωB97M-V is off by a mean of 0.22 eV (2.3%), which passes the limit of 5% that was set beforehand, as do its trends."], "members": [{"member": "Hf(OMe)4(CO) (L = CO, carbonyl)", "ωB97M-V": 9.55, "PBE0-D3(BJ)": 8.95, "r²SCAN-D4": 8.46, "B2GP-PLYP-D3(BJ)": 9.63}, {"member": "Hf(OMe)4(PH3) (L = PH3, phosphine)", "ωB97M-V": 9.3, "PBE0-D3(BJ)": 8.69, "r²SCAN-D4": 8.24, "B2GP-PLYP-D3(BJ)": 9.08}, {"member": "Hf(OMe)4(PMe3) (L = PMe3, trimethylphosphine)", "ωB97M-V": 8.6, "PBE0-D3(BJ)": 8.15, "r²SCAN-D4": 7.76, "B2GP-PLYP-D3(BJ)": 8.49}, {"member": "Hf(OMe)4(AsH3) (L = AsH3, arsine)", "ωB97M-V": 9.31, "PBE0-D3(BJ)": 8.72, "r²SCAN-D4": 8.29, "B2GP-PLYP-D3(BJ)": 9.08}, {"member": "Hf(OMe)4(NHMe2) (L = NHMe2, dimethylamine)", "ωB97M-V": 9.26, "PBE0-D3(BJ)": 8.61, "r²SCAN-D4": 8.16, "B2GP-PLYP-D3(BJ)": 9.07}, {"member": "Hf(OMe)4(NMe3) (L = NMe3, trimethylamine)", "ωB97M-V": 9.26, "PBE0-D3(BJ)": 8.61, "r²SCAN-D4": 8.17, "B2GP-PLYP-D3(BJ)": 9.07}, {"member": "Hf(OMe)4(py) (L = py, pyridine)", "ωB97M-V": 9.11, "PBE0-D3(BJ)": 8.48, "r²SCAN-D4": 8.0, "B2GP-PLYP-D3(BJ)": 8.93}, {"member": "Hf(OMe)4(NCMe) (L = NCMe, acetonitrile)", "ωB97M-V": 9.03, "PBE0-D3(BJ)": 8.4, "r²SCAN-D4": 7.92, "B2GP-PLYP-D3(BJ)": 8.93}, {"member": "Hf(OMe)4(OH2) (L = OH2, aqua)", "ωB97M-V": 9.59, "PBE0-D3(BJ)": 8.93, "r²SCAN-D4": 8.46, "B2GP-PLYP-D3(BJ)": 9.31}, {"member": "Hf(OMe)4(OMe2) (L = OMe2, dimethyl ether)", "ωB97M-V": 9.29, "PBE0-D3(BJ)": 8.65, "r²SCAN-D4": 8.18, "B2GP-PLYP-D3(BJ)": 9.12}, {"member": "Hf(OMe)4(thf) (L = thf, tetrahydrofuran)", "ωB97M-V": 9.24, "PBE0-D3(BJ)": 8.62, "r²SCAN-D4": 8.14, "B2GP-PLYP-D3(BJ)": 9.08}, {"member": "Hf(OMe)4(SMe2) (L = SMe2, dimethyl sulfide)", "ωB97M-V": 8.97, "PBE0-D3(BJ)": 8.43, "r²SCAN-D4": 7.99, "B2GP-PLYP-D3(BJ)": 8.94}], "agreement": {"margin": 0.05, "all methods": {"on_each_member's_sign": {"agree": 12, "disagree": 0}, "on_each_pair's_order": {"agree": 47, "disagree": 1, "too_close_to_tell": 18}}, "PBE0-D3(BJ) against ωB97M-V": {"on_each_member's_sign": {"agree": 12, "disagree": 0}, "on_each_pair's_order": {"agree": 50, "disagree": 0, "too_close_to_tell": 16}, "mean_difference": -0.606, "mean_absolute_difference_as_percent_of_the_mean_size": 6.6, "mean_absolute_difference_in_changes_between_members_as_percent_of_their_mean_size": 20.8}, "r²SCAN-D4 against ωB97M-V": {"on_each_member's_sign": {"agree": 12, "disagree": 0}, "on_each_pair's_order": {"agree": 50, "disagree": 1, "too_close_to_tell": 15}, "mean_difference": -1.06, "mean_absolute_difference_as_percent_of_the_mean_size": 11.5, "mean_absolute_difference_in_changes_between_members_as_percent_of_their_mean_size": 27.5}, "B2GP-PLYP-D3(BJ) against ωB97M-V": {"on_each_member's_sign": {"agree": 12, "disagree": 0}, "on_each_pair's_order": {"agree": 47, "disagree": 0, "too_close_to_tell": 19}, "mean_difference": -0.148, "mean_absolute_difference_as_percent_of_the_mean_size": 1.8, "mean_absolute_difference_in_changes_between_members_as_percent_of_their_mean_size": 37.0}}}, {"quantity": "the adiabatic ionisation energy, in eV", "methods_and_checks": ["Single points in PySCF, in a triple-zeta basis with diffuse functions (quadruple zeta for CCSD(T)), on ωB97X-D3(BJ) structures, with a shared spin–orbit shift and, unless the value is vertical, zero-point energy. A member may never have been made. Each ion has the lowest form that any start reached. Other isomers weren't searched for, and may lie lower. The check that follows covers only the members that are marked as within it. On 23 measured adiabatic ionisation energies of transition metals' compounds (small oxides, carbonyls, Cp compounds and three monofluorides), ωB97M-V is off by a mean of 0.22 eV (2.9%), which passes the limit of 5% that was set beforehand, as do its trends."], "members": [{"member": "Hf(OMe)4(CO) (L = CO, carbonyl)", "ωB97M-V": 8.69, "PBE0-D3(BJ)": 8.49, "r²SCAN-D4": 8.32, "B2GP-PLYP-D3(BJ)": 8.68}, {"member": "Hf(OMe)4(PH3) (L = PH3, phosphine)", "note": "Hf(OMe)4(PH3)⁺ has 1 stretched or broken P–H bond (2.84 Å) and 1 new O–H contact at a bonding distance (0.97 Å). So this value isn't comparable with an intact ion's.", "ωB97M-V": 7.64, "PBE0-D3(BJ)": 7.5, "r²SCAN-D4": 7.49, "B2GP-PLYP-D3(BJ)": 7.54}, {"member": "Hf(OMe)4(PMe3) (L = PMe3, trimethylphosphine)", "ωB97M-V": 7.39, "PBE0-D3(BJ)": 7.19, "r²SCAN-D4": 7.07, "B2GP-PLYP-D3(BJ)": 7.32}, {"member": "Hf(OMe)4(AsH3) (L = AsH3, arsine)", "note": "Hf(OMe)4(AsH3)⁺ has 1 stretched or broken As–H bond (2.88 Å) and 1 new O–H contact at a bonding distance (0.97 Å). So this value isn't comparable with an intact ion's.", "ωB97M-V": 7.27, "PBE0-D3(BJ)": 7.22, "r²SCAN-D4": 7.24, "B2GP-PLYP-D3(BJ)": 7.23}, {"member": "Hf(OMe)4(NHMe2) (L = NHMe2, dimethylamine)", "note": "Hf(OMe)4(NHMe2)⁺ has 1 stretched or broken Hf–N bond (3.64 Å). Without the long bond, its pieces are C4H12HfO4 (Hirshfeld charge +0.27) and C2H7N (Hirshfeld charge +0.73). DFT tends to favour such a sharing of the charge falsely. So this value isn't comparable with an intact ion's.", "ωB97M-V": 7.85, "PBE0-D3(BJ)": 7.57, "r²SCAN-D4": 7.52, "B2GP-PLYP-D3(BJ)": 7.81}, {"member": "Hf(OMe)4(NMe3) (L = NMe3, trimethylamine)", "note": "Hf(OMe)4(NMe3)⁺ has 1 stretched or broken Hf–N bond (3.66 Å). Without the long bond, its pieces are C4H12HfO4 (Hirshfeld charge +0.13) and C3H9N (Hirshfeld charge +0.87). So this value isn't comparable with an intact ion's.", "ωB97M-V": 7.76, "PBE0-D3(BJ)": 7.51, "r²SCAN-D4": 7.45, "B2GP-PLYP-D3(BJ)": 7.76}, {"member": "Hf(OMe)4(py) (L = py, pyridine)", "ωB97M-V": 7.92, "PBE0-D3(BJ)": 7.74, "r²SCAN-D4": 7.64, "B2GP-PLYP-D3(BJ)": 7.94}, {"member": "Hf(OMe)4(NCMe) (L = NCMe, acetonitrile)", "ωB97M-V": 7.9, "PBE0-D3(BJ)": 7.72, "r²SCAN-D4": 7.6, "B2GP-PLYP-D3(BJ)": 7.93}, {"member": "Hf(OMe)4(OH2) (L = OH2, aqua)", "ωB97M-V": 8.41, "PBE0-D3(BJ)": 8.25, "r²SCAN-D4": 8.13, "B2GP-PLYP-D3(BJ)": 8.45}, {"member": "Hf(OMe)4(OMe2) (L = OMe2, dimethyl ether)", "note": "Hf(OMe)4(OMe2)⁺ has 1 stretched or broken C–H bond (2.38 Å) and 1 new O–H contact at a bonding distance (0.97 Å). So this value isn't comparable with an intact ion's.", "ωB97M-V": 8.03, "PBE0-D3(BJ)": 7.9, "r²SCAN-D4": 7.88, "B2GP-PLYP-D3(BJ)": 7.97}, {"member": "Hf(OMe)4(thf) (L = thf, tetrahydrofuran)", "ωB97M-V": 8.0, "PBE0-D3(BJ)": 7.81, "r²SCAN-D4": 7.7, "B2GP-PLYP-D3(BJ)": 8.01}, {"member": "Hf(OMe)4(SMe2) (L = SMe2, dimethyl sulfide)", "note": "Hf(OMe)4(SMe2)⁺ has 1 stretched or broken Hf–S bond (3.83 Å). Without the long bond, its pieces are C4H12HfO4 (Hirshfeld charge +0.33) and C2H6S (Hirshfeld charge +0.67). They share the spin, and are closest at O and S (2.35 Å). DFT tends to favour such a sharing of the charge falsely. So this value isn't comparable with an intact ion's.", "ωB97M-V": 7.91, "PBE0-D3(BJ)": 7.71, "r²SCAN-D4": 7.61, "B2GP-PLYP-D3(BJ)": 7.88}], "agreement": {"margin": 0.05, "all methods": {"on_each_member's_sign": {"agree": 12, "disagree": 0}, "on_each_pair's_order": {"agree": 55, "disagree": 1, "too_close_to_tell": 10}}, "PBE0-D3(BJ) against ωB97M-V": {"on_each_member's_sign": {"agree": 12, "disagree": 0}, "on_each_pair's_order": {"agree": 59, "disagree": 0, "too_close_to_tell": 7}, "mean_difference": -0.18, "mean_absolute_difference_as_percent_of_the_mean_size": 2.3, "mean_absolute_difference_in_changes_between_members_as_percent_of_their_mean_size": 14.9}, "r²SCAN-D4 against ωB97M-V": {"on_each_member's_sign": {"agree": 12, "disagree": 0}, "on_each_pair's_order": {"agree": 58, "disagree": 1, "too_close_to_tell": 7}, "mean_difference": -0.26, "mean_absolute_difference_as_percent_of_the_mean_size": 3.3, "mean_absolute_difference_in_changes_between_members_as_percent_of_their_mean_size": 23.4}, "B2GP-PLYP-D3(BJ) against ωB97M-V": {"on_each_member's_sign": {"agree": 12, "disagree": 0}, "on_each_pair's_order": {"agree": 58, "disagree": 0, "too_close_to_tell": 8}, "mean_difference": -0.0208, "mean_absolute_difference_as_percent_of_the_mean_size": 0.5, "mean_absolute_difference_in_changes_between_members_as_percent_of_their_mean_size": 11.7}}}, {"quantity": "the adiabatic electron affinity, in eV", "methods_and_checks": ["Single points in PySCF, in a triple-zeta basis with diffuse functions (quadruple zeta for CCSD(T)), on ωB97X-D3(BJ) structures, with a shared spin–orbit shift and, unless the value is vertical, zero-point energy. A member may never have been made. Each ion has the lowest form that any start reached. Other isomers weren't searched for, and may lie lower. The check that follows covers only the members that are marked as within it. On 36 measured adiabatic electron affinities of transition metals' compounds (mostly oxides and carbonyls, with only two halides), ωB97M-V is off by a mean of 0.20 eV (9.8%), which passes the limit of 12% that was set beforehand, as do its trends."], "members": [{"member": "Hf(OMe)4(CO) (L = CO, carbonyl)", "ωB97M-V": 0.33, "PBE0-D3(BJ)": 0.55, "r²SCAN-D4": 0.69, "B2GP-PLYP-D3(BJ)": 0.29}, {"member": "Hf(OMe)4(PH3) (L = PH3, phosphine)", "note": "In ωB97M-V the anion lies above the neutral and a free electron, so it's at best metastable.", "ωB97M-V": -0.53, "PBE0-D3(BJ)": -0.32, "r²SCAN-D4": -0.19, "B2GP-PLYP-D3(BJ)": -0.54}, {"member": "Hf(OMe)4(PMe3) (L = PMe3, trimethylphosphine)", "note": "No form of Hf(OMe)4(PMe3)⁻ was found that holds its electron and lies less than 1 eV above Hf(OMe)4(PMe3), in ωB97X-D3(BJ) and without zero-point energy."}, {"member": "Hf(OMe)4(AsH3) (L = AsH3, arsine)", "note": "Hf(OMe)4(AsH3)⁻ has 1 stretched or broken As–H bond (2.16 Å) and 1 new Hf–H contact at a bonding distance (2.03 Å). So this value isn't comparable with an intact ion's.", "ωB97M-V": 0.07, "PBE0-D3(BJ)": 0.14, "r²SCAN-D4": 0.26, "B2GP-PLYP-D3(BJ)": -0.02}, {"member": "Hf(OMe)4(NHMe2) (L = NHMe2, dimethylamine)", "note": "No form of Hf(OMe)4(NHMe2)⁻ was found that holds its electron and lies less than 1 eV above Hf(OMe)4(NHMe2), in ωB97X-D3(BJ) and without zero-point energy."}, {"member": "Hf(OMe)4(NMe3) (L = NMe3, trimethylamine)", "note": "No form of Hf(OMe)4(NMe3)⁻ was found that holds its electron and lies less than 1 eV above Hf(OMe)4(NMe3), in ωB97X-D3(BJ) and without zero-point energy."}, {"member": "Hf(OMe)4(py) (L = py, pyridine)", "ωB97M-V": 0.49, "PBE0-D3(BJ)": 0.56, "r²SCAN-D4": 0.62, "B2GP-PLYP-D3(BJ)": 0.37}, {"member": "Hf(OMe)4(NCMe) (L = NCMe, acetonitrile)", "ωB97M-V": 0.26, "PBE0-D3(BJ)": 0.39, "r²SCAN-D4": 0.51, "B2GP-PLYP-D3(BJ)": 0.2}, {"member": "Hf(OMe)4(OH2) (L = OH2, aqua)", "note": "In ωB97M-V the anion lies above the neutral and a free electron, so it's at best metastable. Hf(OMe)4(OH2)⁻ holds its electron so weakly that more diffuse functions might bind it markedly more.", "ωB97M-V": -0.18, "PBE0-D3(BJ)": 0.01, "r²SCAN-D4": 0.0, "B2GP-PLYP-D3(BJ)": -0.11}, {"member": "Hf(OMe)4(OMe2) (L = OMe2, dimethyl ether)", "note": "No form of Hf(OMe)4(OMe2)⁻ was found that holds its electron and lies less than 1 eV above Hf(OMe)4(OMe2), in ωB97X-D3(BJ) and without zero-point energy."}, {"member": "Hf(OMe)4(thf) (L = thf, tetrahydrofuran)", "note": "No form of Hf(OMe)4(thf)⁻ was found that holds its electron and lies less than 1 eV above Hf(OMe)4(thf), in ωB97X-D3(BJ) and without zero-point energy."}, {"member": "Hf(OMe)4(SMe2) (L = SMe2, dimethyl sulfide)", "note": "Hf(OMe)4(SMe2)⁻ has 1 stretched or broken C–S bond (3.29 Å). Without the long bond, its pieces are C5H15HfO4S (Hirshfeld charge -0.99) and CH3 (Hirshfeld charge -0.01). So this value isn't comparable with an intact ion's.", "ωB97M-V": 0.06, "PBE0-D3(BJ)": 0.04, "r²SCAN-D4": 0.28, "B2GP-PLYP-D3(BJ)": 0.04}], "agreement": {"margin": 0.05, "all methods": {"on_each_member's_sign": {"agree": 4, "disagree": 0, "too_close_to_tell": 3}, "on_each_pair's_order": {"agree": 18, "disagree": 2, "too_close_to_tell": 1}}, "PBE0-D3(BJ) against ωB97M-V": {"on_each_member's_sign": {"agree": 5, "disagree": 0, "too_close_to_tell": 2}, "on_each_pair's_order": {"agree": 18, "disagree": 0, "too_close_to_tell": 3}, "mean_difference": 0.124, "mean_absolute_difference_as_percent_of_the_mean_size": 47.4, "mean_absolute_difference_in_changes_between_members_as_percent_of_their_mean_size": 26.2}, "r²SCAN-D4 against ωB97M-V": {"on_each_member's_sign": {"agree": 6, "disagree": 0, "too_close_to_tell": 1}, "on_each_pair's_order": {"agree": 19, "disagree": 1, "too_close_to_tell": 1}, "mean_difference": 0.239, "mean_absolute_difference_as_percent_of_the_mean_size": 87.0, "mean_absolute_difference_in_changes_between_members_as_percent_of_their_mean_size": 25.0}, "B2GP-PLYP-D3(BJ) against ωB97M-V": {"on_each_member's_sign": {"agree": 5, "disagree": 0, "too_close_to_tell": 2}, "on_each_pair's_order": {"agree": 20, "disagree": 0, "too_close_to_tell": 1}, "mean_difference": -0.0386, "mean_absolute_difference_as_percent_of_the_mean_size": 21.4, "mean_absolute_difference_in_changes_between_members_as_percent_of_their_mean_size": 18.0}}}, {"quantity": "the peak of the total cross section for ionisation by electrons, in Å²", "methods_and_checks": ["The binary-encounter-Bethe (BEB) model, on PySCF's Hartree–Fock orbitals with its threshold moved to DFT's ionisation energy, or on G₀W₀'s levels from ωB97X-D3(BJ). Both have core potentials beyond Ne. On 1 measured peak cross section of a transition metal's compound, BEB on Hartree–Fock's levels is off by 0.30 Å² (2.0%), but that is too few to judge."], "members": [{"member": "Hf(OMe)4(CO) (L = CO, carbonyl)", "BEB on Hartree–Fock's levels": 24.0, "BEB on G₀W₀'s levels": 27.3}, {"member": "Hf(OMe)4(PH3) (L = PH3, phosphine)", "BEB on Hartree–Fock's levels": 25.5, "BEB on G₀W₀'s levels": 29.7}, {"member": "Hf(OMe)4(PMe3) (L = PMe3, trimethylphosphine)", "BEB on Hartree–Fock's levels": 33.1, "BEB on G₀W₀'s levels": 38.8}, {"member": "Hf(OMe)4(AsH3) (L = AsH3, arsine)", "BEB on Hartree–Fock's levels": 25.7, "BEB on G₀W₀'s levels": 29.9}, {"member": "Hf(OMe)4(NHMe2) (L = NHMe2, dimethylamine)", "BEB on Hartree–Fock's levels": 29.8, "BEB on G₀W₀'s levels": 33.9}, {"member": "Hf(OMe)4(NMe3) (L = NMe3, trimethylamine)", "BEB on Hartree–Fock's levels": 32.1, "BEB on G₀W₀'s levels": 36.7}, {"member": "Hf(OMe)4(py) (L = py, pyridine)", "BEB on Hartree–Fock's levels": 33.8, "BEB on G₀W₀'s levels": 38.5}, {"member": "Hf(OMe)4(NCMe) (L = NCMe, acetonitrile)", "BEB on Hartree–Fock's levels": 28.2, "BEB on G₀W₀'s levels": 32.0}, {"member": "Hf(OMe)4(OH2) (L = OH2, aqua)", "BEB on Hartree–Fock's levels": 23.4, "BEB on G₀W₀'s levels": 27.0}, {"member": "Hf(OMe)4(OMe2) (L = OMe2, dimethyl ether)", "BEB on Hartree–Fock's levels": 28.9, "BEB on G₀W₀'s levels": 32.9}, {"member": "Hf(OMe)4(thf) (L = thf, tetrahydrofuran)", "BEB on Hartree–Fock's levels": 32.5, "BEB on G₀W₀'s levels": 37.7}, {"member": "Hf(OMe)4(SMe2) (L = SMe2, dimethyl sulfide)", "BEB on Hartree–Fock's levels": 30.2, "BEB on G₀W₀'s levels": 35.2}], "agreement": {"BEB on G₀W₀'s levels against BEB on Hartree–Fock's levels": {"on_each_member's_sign": {"agree": 12, "disagree": 0}, "on_each_pair's_order": {"agree": 65, "disagree": 1}, "mean_difference": 4.37, "mean_absolute_difference_as_percent_of_the_mean_size": 15.1, "mean_absolute_difference_in_changes_between_members_as_percent_of_their_mean_size": 19.1}}}, {"quantity": "the mean static electronic polarisability, in Å³", "methods_and_checks": ["ωB97M-V without its VV10 term, in PySCF, with all electrons in x2c-TZVPPall and diffuse functions. The polarisability is the electronic part alone, from the dipole in small static fields. The check that follows covers only the members that are marked as within it. On 16 measured polarisabilities (of hydrides, halides, three metallocenes and OsO4), ωB97M-V is off by a mean of 0.31 Å³ (3.6%), which passes the limit of 6% that was set beforehand, as do its trends."], "members": [{"member": "Hf(OMe)4(CO) (L = CO, carbonyl)", "ωB97M-V": 18.6}, {"member": "Hf(OMe)4(PH3) (L = PH3, phosphine)", "ωB97M-V": 20.9}, {"member": "Hf(OMe)4(PMe3) (L = PMe3, trimethylphosphine)", "ωB97M-V": 26.2}, {"member": "Hf(OMe)4(AsH3) (L = AsH3, arsine)", "ωB97M-V": 21.7}, {"member": "Hf(OMe)4(NHMe2) (L = NHMe2, dimethylamine)", "ωB97M-V": 21.6}, {"member": "Hf(OMe)4(NMe3) (L = NMe3, trimethylamine)", "ωB97M-V": 23.3}, {"member": "Hf(OMe)4(py) (L = py, pyridine)", "ωB97M-V": 25.9}, {"member": "Hf(OMe)4(NCMe) (L = NCMe, acetonitrile)", "ωB97M-V": 21.2}, {"member": "Hf(OMe)4(OH2) (L = OH2, aqua)", "ωB97M-V": 17.6}, {"member": "Hf(OMe)4(OMe2) (L = OMe2, dimethyl ether)", "ωB97M-V": 21.0}, {"member": "Hf(OMe)4(thf) (L = thf, tetrahydrofuran)", "ωB97M-V": 23.7}, {"member": "Hf(OMe)4(SMe2) (L = SMe2, dimethyl sulfide)", "ωB97M-V": 23.5}]}]}